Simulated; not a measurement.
{"formula": "Y6CAs2", "space_group": "P2_1/c", "property": "magnetic moments under pressure", "method": {"name": "r²SCAN, from cells of slightly less and more volume with the shape and atoms relaxed, at 0 K", "program": "dft", "known_error": "In our tests of r²SCAN on three strongly magnetic metals, the net moment's fall with pressure was within 12% of the measured one in two of them, but three times too small in YFe₂, and in 29 crystals whose d ln m/d ln V was 1 or more, another meta-GGA found no magnetic order in half, and typically differed by a factor of two in the rest."}, "notes": ["The remaining notes are on the crystal's structure and ground state.", "r²SCAN can give a metal moments that are too large, or that the real one lacks, and can choose the wrong order."], "values": {"log_moment_slope_with_log_volume": 0.61, "hydrostatic_bulk_modulus_GPa": 62.8}, "structure": {"cell": {"a": 6.382, "b": 7.432, "c": 11.196, "beta": 122.43}, "sites": [["Y", "4e", 0.106, 0.0315, 0.2446], ["Y", "4e", 0.2017, 0.6988, 0.0562], ["Y", "4e", 0.3788, 0.171, 0.0549], ["C", "2a", 0, 0, 0], ["As", "4e", 0.321, 0.1201, 0.7548]], "relaxed_in": "r²SCAN", "starting_structure": "a calculated one from the Alexandria database"}, "ground_state": {"method": "r²SCAN", "program": "dft", "energy_above_hull_meV_per_atom": 24, "magnetic_order": "ferromagnetic", "kind_of_order_is_decided_in_this_method": false}, "notes_on_the_results": {"notes": ["With 2% less and more volume (steps of 0.02 in ln V), and the shape and atoms relaxed, in the same magnetic order, the pressure changes by +1.31 and −1.20 GPa, which is a bulk modulus of 62.8 GPa. Each 1% of volume changes a by 0.42%, b by 0.18% and c by 0.34%, and the angles too.", "The integral of the spin density's size, which is 0.31 μB per atom, changes by −1.29% when squeezed and by +1.16% when stretched, so d ln m/d ln V is 0.61. The net moment changes by +0.016 and −0.018 μB per formula unit."]}, "run_times": {"this_property": ["r²SCAN relaxation in a fixed cell, 7 runs (18 atoms, 200 k-points, spin-polarised): from 2.0 min (3 steps) to 4.7 min (4 steps) on 16 vCPUs (Intel Xeon), summing to 24 min."]}}